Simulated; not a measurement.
{"formula": "LaInO3", "space_group": "R-3c", "property": "electric field gradients and quadrupole couplings", "method": {"name": "r²SCAN", "program": "dft", "known_error": "In our tests on 74 crystals, 83 quadrupole couplings of various elements lay typically 10% from the measured ones, and within 25% four times in five, though small ones can be far off."}, "notes": ["The gradients are for atoms at rest. Vzz is the tensor's principal value of largest size. A coupling is the size of eQVzz/h, for the isotope's tabulated quadrupole moment Q (Stone, IAEA, INDC(NDS)-0833, 2021).", "Spin–orbit coupling is left out, which can move the gradients at and beside In. In our tests it moved some heavy elements' by next to nothing, and Bi's in Bi₂Se₃ by over half.", "The remaining notes are on the crystal's structure and ground state.", "The gap in r²SCAN is typically 20 to 30% too narrow, by our tests."], "structure": {"cell": {"a": 5.891, "c": 14.05}, "sites": [["La", "6a", 0, 0, 0.25], ["In", "6b", 0, 0, 0], ["O", "18e", 0.3977, 0, 0.25]], "relaxed_in": "r²SCAN", "starting_structure": "a guess, made by putting other elements into a known structure and scaling its cell"}, "values": {"sites": {"La": {"Vzz_1e21_V_per_m2": 20.7, "asymmetry": 0.0, "isotope": "139La", "quadrupole_coupling_size_MHz": 103, "highest_NQR_line_MHz": 22.1}, "In": {"Vzz_1e21_V_per_m2": 3.07, "asymmetry": 0.0, "Vzz_axis": "along c", "isotope": "115In", "quadrupole_coupling_size_MHz": 57.3, "highest_NQR_line_MHz": 9.55}, "O": {"Vzz_1e21_V_per_m2": 4.58, "asymmetry": 0.39, "isotope": "17O", "quadrupole_coupling_size_MHz": 2.83, "highest_NQR_line_MHz": 0.827}}}, "ground_state": {"method": "r²SCAN", "program": "dft", "energy_above_hull_meV_per_atom": 40, "magnetic_order": "none"}, "notes_on_the_results": {"notes": ["By Löwdin's projections, In's p orbital along the axis of Vzz holds 0.43 electrons, and the two across it 0.43 each on average. These counts move charge from anions to cations, so they compare only between sites with like neighbours, and to about 0.03 electron. In our tests an imbalance of under 0.2 electron followed the gradient poorly.", "The remaining notes are on the crystal's structure and ground state.", "The crystal lies 40 meV per atom above another structure of this formula, a measured one (COD 2013696) in space group Pnma."]}, "run_times": {"this_property": ["r²SCAN single point with electric field gradients (10 atoms, 7×7×7 k-mesh): 10 s on 4 vCPUs (AMD EPYC).", "r²SCAN single point (10 atoms, 7×7×7 k-mesh): 12 s on 4 vCPUs (AMD EPYC).", "Together these used 88 vCPU-seconds."]}}